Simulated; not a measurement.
{"formula": "Zr2AgIn2", "space_group": "C2/m", "property": "Bader charges", "method": {"name": "r²SCAN, with Bader's analysis of the density", "program": "our DFT code", "known_error": "In our tests on over 100 crystals, our DFT code's and VASP's mean charges of an element differed by 0.01 e in the median, and by about 0.3 e at most, in perchlorates, where our DFT code's match a calculation with all the electrons."}, "notes": ["Sites are numbered by element in the order of the structure's list, and are given only where an element's atoms differ by 0.05 e or more.", "A Bader charge is not an oxidation state: in a salt it's usually smaller, and in an alloy it also counts how the atoms share the space.", "Our own script averages the atoms' charges, and gives any maximum of the density on a bond between two like atoms of a non-metal or metalloid to those atoms.", "Electrons between the atoms, as in an electride, count as an atom's unless the density has a maximum there."], "values": {"mean_charges_e": {"Zr": 0.89, "Ag": -0.81, "In": -0.48}, "charges_of_unlike_sites_e": {"Zr1": 0.95, "Zr2": 0.83, "In1": -0.35, "In2": -0.61}, "mean_basin_volumes_Å3": {"Zr": 18.5, "Ag": 21.8, "In": 23.7}}, "structure": {"cell": {"a": 12.318, "b": 3.276, "c": 10.6, "beta": 96.2}, "sites": [["Zr", "4i", 0.048, 0, 0.1487], ["Zr", "4i", 0.1552, 0, 0.4316], ["Ag", "4i", 0.2489, 0, 0.7629], ["In", "4i", 0.3483, 0, 0.0524], ["In", "4i", 0.4331, 0, 0.3546]], "relaxed_in": "r²SCAN", "starting_structure": "a calculated one from the Alexandria database"}, "ground_state": {"method": "r²SCAN", "program": "our DFT code", "energy_above_hull_meV_per_atom": 123, "magnetic_order": "none"}, "run_times": {"this_property": ["Our DFT code, r²SCAN single point with Bader charges (10 atoms, 450 k-points): 28 s on 16 vCPUs (Intel Xeon)."]}}